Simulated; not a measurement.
{"formula": "Zn2FeV3O8", "space_group": "R-3m", "property": "electronic permittivity and Born charges", "method": {"name": "HSE06 perturbation theory, with the ions held, on the structure from r²SCAN+U (U = 2.5 eV on Fe and 1 eV on V), in its magnetic order", "program": "dft", "known_error": "In our tests of HSE06 on 15 magnetic insulators, beside four in which it gave no value or didn't finish, the electronic permittivity was typically 6% from the measured one, and no crystal's mean error was much over 10%, except in two compounds of Eu, whose values were 20 and 51% too high."}, "notes": ["The indices and the reflectance, at normal incidence, hold well below the gap and above the vibrations, and the polarisability is by Clausius and Mossotti's relation. A single permittivity is a mean over directions, and the single index and the reflectance follow from the mean electronic permittivity. The principal indices are listed lowest first, and the birefringence is their spread.", "Tensors have x along a and y in the plane of a and b, and a Born tensor is that of the atom at its site's listed position, with a row for each direction of the field. An element's sites are numbered in the structure's order.", "The structure's stability wasn't tested in HSE06.", "The remaining notes are on the crystal's structure and ground state.", "In our tests on oxides, the gap in r²SCAN with a U missed measured ones by 0.5 eV on average, and was about as often too wide as too narrow.", "r²SCAN+U can choose the wrong magnetic order, or give one to a crystal that really has none."], "caution": "Some of these results are doubtful; see the notes after them.", "values": {"electronic_permittivity": 4.76, "refractive_index": 2.18, "principal_refractive_indices": [2.179, 2.179, 2.19], "birefringence": 0.01, "reflectance_below_the_gap": 0.138, "electronic_polarisability_Å3_per_formula_unit": 19.8, "electronic_permittivity_tensor": [[4.75, 0, 0], [0, 4.75, 0], [0, 0, 4.79]], "born_charges_e": [{"site": "Zn", "mean": 2.35, "tensor": [[2.36, 0, 0], [0, 2.36, 0], [0, 0, 2.33]]}, {"site": "Fe", "mean": 3.97, "tensor": [[3.22, 0, 0], [0, 3.22, 0], [0, 0, 5.47]]}, {"site": "V", "mean": 3.07, "tensor": [[2.66, 0, 0], [0, 4.2, -0.05], [0, -0.16, 2.35]]}, {"site": "O1", "mean": -2.22, "tensor": [[-2.32, 0, 0], [0, -2.32, 0], [0, 0, -2.01]]}, {"site": "O2", "mean": -2.24, "tensor": [[-2.22, -0.08, 0.06], [-0.08, -2.31, -0.03], [0.22, -0.13, -2.19]]}]}, "structure": {"cell": {"a": 5.951, "c": 14.595}, "sites": [["Zn", "6c", 0, 0, 0.3758], ["Fe", "3a", 0, 0, 0], ["V", "9d", 0.5, 0, 0.5], ["O", "6c", 0, 0, 0.2387], ["O", "18h", 0.1539, 0.8461, 0.0867]], "relaxed_in": "r²SCAN+U (U = 2.5 eV on Fe and 1 eV on V)", "starting_structure": "a guess, made by putting other elements into another crystal's structure, and relaxing or resizing it with learned potentials"}, "ground_state": {"method": "r²SCAN+U", "program": "dft", "energy_above_hull_meV_per_atom": 1, "magnetic_order": "ferrimagnetic"}, "notes_on_the_results": {"notes": ["Where the gap without exact exchange is narrow or closed, as it is here, HSE06's electronic permittivity can be far off."]}, "run_times": {"this_property": ["HSE06 single point (14 atoms, 4×4×4 k-mesh, spin-polarised): 92 s on 16 vCPUs (Intel Xeon).", "HSE06 DFPT permittivity and Born charges with their ground state (14 atoms, 4×4×4 k-mesh, further k-points of its own for the field's response, spin-polarised): 4.8 min on 32 vCPUs (Intel Xeon).", "Together these used 3.0 vCPU-hours."]}}